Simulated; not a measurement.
{"formula": "WMn2B4", "space_group": "Immm", "property": "vacancy", "of": {"defect": "B vacancy", "site": ["B", "4i", 0, 0, 0.4287], "charge": 0}, "method": {"name": "r²SCAN supercell, relaxed in a fixed cell", "program": "dft", "known_error": "In 25 pure metals the vacancy's energy was 0.3 eV from the measured one on average and up to 1.1 eV off; no alloy or metallic compound was checked, and of magnetic compounds only two oxides, whose O vacancies were 0.3 and 0.9 eV too high."}, "notes": ["It is in a ferromagnetic supercell of 105 atoms that repeats every 9.3 Å.", "An element's sites are numbered in the order in which the structure lists them.", "The values leave out spin–orbit coupling.", "The remaining notes are on the crystal's structure and ground state.", "r²SCAN can give a metal moments that are too large, or that the real one lacks, and can choose the wrong order."], "structure": {"cell": {"a": 3.008, "b": 3.087, "c": 12.868}, "sites": [["W", "2a", 0, 0, 0], ["Mn", "4j", 0.5, 0, 0.1866], ["B", "4i", 0, 0, 0.4287], ["B", "4j", 0.5, 0, 0.3539]], "relaxed_in": "r²SCAN", "starting_structure": "a calculated one from the Materials Project"}, "values": {"formation_energy_with_its_atom_put_in_its_element_eV": -0.1, "the_same_with_no_atom_moved_eV": 0.01, "element_as": "α-rhombohedral B (space group R-3m)", "change_of_net_moment_muB": 1.5}, "ground_state": {"method": "r²SCAN", "program": "dft", "energy_above_hull_meV_per_atom": 37, "magnetic_order": "ferromagnetic"}, "notes_on_the_results": {"notes": ["Of the sites that DFT relaxed, the cheapest is B1. Since its energy is below zero, the perfect crystal would give up some B to the element.", "Relaxing moves the nearest atoms: 3 B by 0.04 Å inwards; 2 Mn by 0.02 Å inwards.", "A learned potential (PET-OMat) gave DFT its first guesses, and found no other low minimum by pushing the atoms around this vacancy. Also relaxed: B2, 1.04 eV higher (its largest move is B's 0.07 Å). That comparison is only on the relaxation's coarser k-points."]}, "run_times": {"this_property": ["The learned potential PET-OMat, relaxations of a supercell with a vacancy (104 atoms, 2 defect positions): 41 s on 16 vCPUs (AMD EPYC).", "r²SCAN relaxation in a fixed cell, 3 runs (3×3×3 k-mesh, spin-polarised, 4 steps): from 96 s (104 atoms) to 2.1 min (105 atoms) on 16 vCPUs (AMD EPYC), summing to 5.7 min.", "r²SCAN single point, 2 runs (7 atoms, spin-polarised): 10 s (405 k-points) and 5.3 min (2,880 k-points) on 4 vCPUs (Intel Xeon).", "r²SCAN single point, 3 runs (104 atoms, spin-polarised): from 75 s (3×3×3 k-mesh) to 5.5 min (192 k-points) on 16 vCPUs (AMD EPYC), summing to 8.3 min.", "Together these used 4.3 vCPU-hours.", "Its runs, timed or not, include those on the perfect crystal, but not any shared ones behind its element's energy."]}}